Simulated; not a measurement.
{"formula": "HfV2Mo", "space_group": "Immm", "property": "electric field gradients and quadrupole couplings", "method": {"name": "r²SCAN", "program": "dft", "known_error": "In our tests on 74 crystals, none a known magnet or with a U, 83 quadrupole couplings lay typically 10% from the measured ones, but small ones can be far off, and in four salts with nearly degenerate d orbitals Fe's Mössbauer splittings were mostly 1.6 to 3 times too large."}, "notes": ["The gradients are for atoms at rest. Vzz is the tensor's principal value of largest size. A coupling is the size of eQVzz/h, for the isotope's tabulated quadrupole moment Q (Stone, IAEA, INDC(NDS)-0833, 2021).", "Spin–orbit coupling is left out, which can move the gradients at and beside Hf. In our tests it moved some heavy elements' by next to nothing, and Bi's in Bi₂Se₃ by over half.", "The gradients are those of the magnetic state, whose order, uneven filling of the orbitals or slight distortion can give a site a gradient or an asymmetry that the structure's symmetry forbids. Where it makes a site's atoms differ, the largest is given. An NQR line leaves out the hyperfine field of that order, which would split it.", "The remaining notes are on the crystal's structure and ground state.", "r²SCAN can give a metal moments that are too large, or that the real one lacks, and can choose the wrong order."], "caution": "Some of these results are doubtful; see the notes after them.", "values": {"sites": {"Hf": {"Vzz_1e21_V_per_m2": -11.8, "asymmetry": 0.11, "isotope": "177Hf", "quadrupole_coupling_size_MHz": 963, "highest_NQR_line_MHz": 206}, "V": {"Vzz_1e21_V_per_m2": 0.59, "asymmetry": 0.88, "Vzz_axis": "along a", "isotope": "51V", "quadrupole_coupling_size_MHz": 0.741, "highest_NQR_line_MHz": 0.146}, "Mo": {"Vzz_1e21_V_per_m2": -3.97, "asymmetry": 0.23, "isotope": "95Mo", "quadrupole_coupling_size_MHz": 2.11, "highest_NQR_line_MHz": 0.627}}}, "structure": {"cell": {"a": 3.2, "b": 4.633, "c": 8.861}, "sites": [["Hf", "2a", 0, 0, 0], ["V", "4j", 0.5, 0, 0.2716], ["Mo", "2c", 0.5, 0.5, 0]], "relaxed_in": "r²SCAN", "starting_structure": "a guess, made by putting other elements into a structure that a learned potential had relaxed, and scaling its cell"}, "ground_state": {"method": "r²SCAN", "program": "dft", "energy_above_hull_meV_per_atom": 148, "magnetic_order": "antiferromagnetic"}, "notes_on_the_results": {"notes": ["At V, a coarser mesh of k-points changes the gradient by 6%.", "By Löwdin's projections, V's d orbitals hold 3.87 electrons, and dxy + dx²−y² − (dxz + dyz)/2 − dz² is +0.01, with z along the axis of Vzz. These counts move charge from anions to cations, so they compare only between sites with like neighbours, and to about 0.03 electron. A positive imbalance makes Vzz more positive, but uneven p orbitals, which aren't counted, often outweigh it.", "At Hf and Mo, a coarser mesh of k-points may change the gradient by up to a quarter, or by 0.04 × 10²¹ V/m² where it is small.", "Where the asymmetry is near 1, Vzz's sign and axis say little."]}, "run_times": {"this_property": ["r²SCAN single point with electric field gradients, 2 runs (8 atoms, spin-polarised): 70 s (1,400 k-points) and 2.5 min (2,964 k-points) on 16 vCPUs (AMD EPYC).", "r²SCAN single point (8 atoms, 672 k-points, spin-polarised): 55 s on 16 vCPUs (AMD EPYC).", "Together these used 73 vCPU-minutes."]}}